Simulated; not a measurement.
{"material": "amorphous Al₇₉Hf₂₁ oxynitride with 46% N", "nominal_atomic_percent": {"Al": 34.28, "Hf": 9.11, "N": 26.04, "O": 30.57}, "how_its_cells_were_made": "The learned potential PET-MAD-S 1.6 cooled 6 melts of about 98 atoms (starting temperature 3800 to 4500 K) at 84 to 99 K/ps, with its pressure corrected to DFT's, to 45% of their starting temperature, and then to 300 K in a few ps. VASP, in r²SCAN+rVV10 without spin, then relaxed each glass's atoms and volume at 0 K. Springs kept the hot anions from pairing. So fast a quench leaves more disorder than a real glass has, and the composition may really crystallise or unmix.", "cells": 6, "density": {"method": "The volume that VASP's r²SCAN+rVV10 gave after the learned potential's quench.", "known_error": "It was 4% from the measured density (root mean square) in 45 oxide glasses and dense films.", "g_per_cm3": 4.95}, "thermal_conductivity": {"method": "Calculated by the harmonic theory of Allen and Feldman, in r²SCAN+rVV10 without spin, by our plane-wave PAW DFT code. That relaxed each cell's atoms again at its volume, to 0.003 eV/Å, and found its force constants by perturbation theory, at 500 eV and Γ. They were interpolated to 4×4×4 wavevectors, with the long-ranged forces of the Born charges. A mode's diffusivity sums its couplings to the others by the heat flux, and we gave that sum's delta function a Gaussian's standard deviation of 1.5 meV, which is four spacings of the lower half of the modes. The modes have Bose–Einstein statistics, and the structure is frozen at every temperature. Anharmonicity, the long free paths of sound waves, any electrons' heat and a film's interfaces are left out.", "known_error": "It usually reads low, and it failed its check on films. For about 55 bulk oxide glasses at room temperature, it gave a median 0.8 of the measured value, and 0.65 to 1.1 for eight in ten. About a quarter of those were measured as diffusivities, which we multiplied by our own heat capacities. For 19 oxide and nitride films the median was 0.8 too, but that range was 0.5 to 1.6, and it predicted the changes between one laboratory's films no better than assuming none. In–Zn and In–Ga–Zn oxides read 0.45 to 0.75, and no oxide of Hf or Zr could be checked. Other temperatures are nearly unchecked, and the cold values can be much lower still, as Si₃N₄'s was at 100 K.", "numerical_tests": "In tests on three to fourteen oxide cells each, other k-points, a higher cutoff or HSE06 moved the value at 300 K by under 2%. Twice the atoms moved Al₂O₃'s by 2%, and SiO₂'s by −1 ± 8%. VASP's force constants, with our own sum, agreed within 3% in two cells.", "at_300_k_w_per_m_k": 1.05, "its_standard_error_over_the_cells": 0.006, "by_cell_at_300_k_w_per_m_k": {"1": 1.02, "2": 1.05, "3": 1.06, "4": 1.04, "5": 1.04, "6": 1.06}, "thermal_diffusivity_at_300_k_mm2_per_s": 0.438, "by_temperature_w_per_m_k": {"100 K": 0.385, "150 K": 0.617, "200 K": 0.803, "250 K": 0.943, "300 K": 1.05, "400 K": 1.18, "500 K": 1.26, "600 K": 1.31}}, "minimum_thermal_conductivity": {"method": "Cahill and Pohl's formula, for comparison, with the speeds of sound from Voigt's averages of VASP's r²SCAN+rVV10 elastic constants. For those a learned potential proposed how the ions follow a strain.", "known_error": "For about 75 oxides and nitrides, the value at 300 K was a median 1.0 times the measured one, and 0.7 to 1.6 for eight in ten. Such cells' Young's moduli average about a fifth under the measured ones, so the speeds are probably a tenth low.", "longitudinal_and_transverse_speeds_km_per_s": [6.87, 3.82], "at_300_k_w_per_m_k": 1.3, "at_high_temperature_w_per_m_k": 1.6}, "thermodynamics": {"method": "Our harmonic sums over the same r²SCAN+rVV10 modes of our DFT code, at constant volume.", "known_error": "They weren't checked against measurements. They leave out anharmonicity, expansion, the glass transition and the configurational entropy.", "heat_capacity_j_per_g_k": {"100 K": 0.15, "150 K": 0.254, "200 K": 0.347, "250 K": 0.423, "300 K": 0.484, "400 K": 0.566, "500 K": 0.615, "600 K": 0.647}, "vibrational_entropy_at_300_k_j_per_k_and_mole_of_atoms": 14.4, "zero_point_energy_mev_per_atom": 86.9}, "vibrations": {"method": "Our sums over the same harmonic r²SCAN+rVV10 modes and Allen–Feldman diffusivities of our DFT code, with the cells pooled. A participation ratio is 1 where all atoms share a mode's energy equally.", "known_error": "They weren't checked against measurements. In four cells of various glasses, VASP's wavenumbers agreed within about 5 cm⁻¹ (root mean square). So small a cell describes the lowest band poorly, and overstates a localised mode's participation ratio.", "columns": ["per cent of the modes", "their mean diffusivity in mm²/s", "per cent of the conductivity at 300 K", "their mean participation ratio at Γ", "per cent of the infrared intensity at Γ, by the Born charges of every cell"], "by_wavenumber_per_cm": {"0 to 100": [4.4, 0.721, 10.9, 0.11, 0.6], "100 to 200": [11.3, 0.432, 16.0, 0.25, 2.4], "200 to 300": [13.8, 0.522, 22.0, 0.43, 5.1], "300 to 400": [13.8, 0.512, 19.4, 0.44, 9.1], "400 to 500": [12.6, 0.431, 13.0, 0.41, 11.7], "500 to 600": [12.2, 0.336, 8.2, 0.36, 18.1], "600 to 700": [11.3, 0.266, 4.9, 0.31, 25.5], "700 to 800": [10.3, 0.243, 3.3, 0.26, 18.0], "800 to 900": [7.7, 0.249, 1.9, 0.19, 7.1], "900 to 1000": [2.4, 0.179, 0.4, 0.08, 2.0], "1000 to 1100": [0.3, 0.02, 0.0, 0.02, 0.4]}}, "dielectric_response": {"method": "Perturbation theory in r²SCAN+rVV10 by our DFT code, on a shifted 2×2×2 mesh, with the ions' part from the harmonic modes at Γ. One soft mode can dominate that part in a cell, so these are medians over every cell.", "known_error": "These weren't themselves checked against measurements. In 356 oxide cells both constants were a median 2% above those of a method in VASP, whose static constant erred by about 25% against measured oxides. That one was 1.6 to 1.8 times too high for five of nine films with much La or Zr, and only 0.4 to 0.6 of the four highest measured constants, those of Nb₂O₅, SrTa₂O₆, LaLuO₃ and a bismuth borate.", "electronic_dielectric_constant": 4.07, "static_dielectric_constant": 13.2, "mean_born_charges_e": {"Al": 2.72, "Hf": 4.4, "N": -2.56, "O": -2.2}}, "run_times": ["r²SCAN+rVV10 relaxation, perturbation theory with a field and Allen–Feldman sums in our DFT code, 6 runs (97 to 99 atoms): 391 to 474 s each on 16 vCPUs (AMD EPYC)."]}